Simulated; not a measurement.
{"formula": "MgMoO4", "space_group": "C2/m", "property": "point defect", "of": {"defect": "O vacancy", "site": ["O", "8j", 0.1419, 0.3555, 0.6084]}, "method": {"name": "DD-RSH-CAM supercell at one k-point, with the atoms held where r²SCAN left them after a search in PBEsol, and corrected for its size", "program": "VASP 6.6.1, with our DFT code for the band gap and the permittivities, and pydefect 0.10.1 for the correction", "known_error": "Seven anion vacancies' levels were 0.2 eV from measured ones on average."}, "notes": ["VASP then ran DD-RSH-CAM on three of the defect's structures and on the perfect cell, with the atoms held. Those are the states that were stable in r²SCAN or might become so, and the hybrid hasn't tested any other charge. The valence-band top is the perfect cell's highest level, moved by r²SCAN's step from its k-point to the true top, and the gap of 7.2 eV is DD-RSH-CAM's by our DFT code. DD-RSH-CAM's share of exact exchange falls from 100% at short range to 32% at long range, which is the inverse of the crystal's electronic permittivity, and is half way between at 0.3 Å. Where a band edge is made of d levels whose shell isn't full, DD-RSH-CAM's gap can be far too wide: by 1 to 3 eV in the monoxides from MnO to NiO (Liu et al., 2020, J. Phys.: Condens. Matter 32, 015502). In our tests it is 0.7 eV too wide in TiO₂, whose shell is empty, and in LiCoO₂, whose cobalt has no moment, it is 6.5 eV where HSE06 gives 4.2.", "Only the nearest neighbours are listed, so longer bonds may be left out.", "The remaining notes are on the crystal's structure and ground state.", "In a wide-gap oxide of Ti, V, Nb, Ta, Mo or W, the gap in r²SCAN is typically 0 to 15% below the measured edge of absorption, by our tests."], "caution": "Some of these results are doubtful; see the notes after them.", "values": {"host_band_gap_eV": 7.19, "stable_charges": [2, 1, 0], "transition_levels": [{"charges": "+2/+1", "above_valence_band_eV": 4.03, "below_conduction_band_eV": 3.16}, {"charges": "+1/0", "above_valence_band_eV": 4.95, "below_conduction_band_eV": 2.24}]}, "structure": {"cell": {"a": 10.289, "b": 9.276, "c": 7.042, "beta": 107.12}, "sites": [["Mg", "4g", 0, 0.1793, 0], ["Mg", "4i", 0.201, 0, 0.3579], ["Mo", "4h", 0, 0.2496, 0.5], ["Mo", "4i", 0.2697, 0, 0.905], ["O", "4i", 0.1407, 0, 0.0392], ["O", "4i", 0.1995, 0, 0.6453], ["O", "8j", 0.0417, 0.1527, 0.3037], ["O", "8j", 0.1343, 0.3441, 0.0282], ["O", "8j", 0.1419, 0.3555, 0.6084]], "relaxed_in": "r²SCAN", "starting_structure": "a measured one from the Crystallography Open Database"}, "ground_state": {"method": "r²SCAN", "program": "our DFT code", "energy_above_hull_meV_per_atom": 0, "magnetic_order": "none"}, "notes_on_the_results": {"notes": ["Charges from +2 to −2 were calculated, in a supercell of 96 atoms whose images lie 10.6 Å apart. There, at one mean-value k-point, away from Γ, VASP relaxed 16 defect structures with PBEsol, and then, with r²SCAN, the best at each charge that the defect held. A relaxation stops, often at its first step in the second functional, once it is predicted to gain under 4 meV more in the first or 8 meV in the second, and that gain is counted. One that runs out of steps may have up to 50 meV left. The size correction (after Kumagai and Oba) uses a static permittivity of 6.8 to 7.3 by axis. Of three sites it is on the one that is lowest at a charge of +2, by 1.17 and 1.91 eV in PBEsol. Its other charges were started only there, and on another site its levels may differ. Of the five sites that O has, only three were calculated.", "As the Fermi level rises through the gap, the defect's charge goes from +2 to +1, then 0. (+2/+1) lies 4.03 eV above the valence-band top and 3.16 eV below the conduction-band bottom. (+1/0) lies 4.95 eV above the valence-band top and 2.24 eV below the conduction-band bottom. No negative state was found to be stable in the gap.", "Counting from the valence-band top, the study from r²SCAN's energies, in HSE06's gap of 5.2 eV, has (+2/+1) at 2.81 eV; (+1/0) at 3.47 eV. That puts (+2/+1) 2.39 eV and (+1/0) 1.72 eV below HSE06's conduction-band bottom.", "At a charge of +2, its nearest Mo (at first 1.74 Å away) moves about 0.95 Å outwards, and its nearest Mg (at first 2.06 Å away) moves about 0.2 Å outwards. At a charge of +1, with one unpaired electron and 73% of the atoms' spin on one Mo, one Mo atom nearby moves 1.0 Å away from the site, and then has 4 O at 1.72 to 1.98 Å. At a charge of 0, one Mo atom nearby moves 1.1 Å away from the site, and then has 4 O at 1.72 to 1.98 Å.", "At a charge of +2, DD-RSH-CAM leaves a force of 1.4 eV/Å, net of any in the perfect cell, on an atom, so that state might gain up to some tenths of an eV by relaxing."]}, "run_times": {"this_property": ["Our DFT code, r²SCAN DFPT permittivity and Born charges with their ground state (24 atoms, 36 k-points, further k-points of its own for the field's response): 14 s on 16 vCPUs (AMD EPYC).", "Our DFT code, RPA@r²SCAN dielectric matrix at one q-point with its ground state (24 atoms, 2 k-points, 1,340 empty bands, 150 eV screening cutoff): 32 s on 16 vCPUs (AMD EPYC).", "Our DFT code, DD-RSH-CAM single point (24 atoms, 18 k-points): 49 s on 16 vCPUs (AMD EPYC).", "Our DFT code, DD-RSH-CAM's screened stand-in single point with band energies (24 atoms, 18 k-points, bands at 5 k-points): 88 s on 16 vCPUs (AMD EPYC).", "Our DFT code, r²SCAN single point (24 atoms, 36 k-points): 21 s on 4 vCPUs (Intel Xeon Platinum 8259CL).", "Our DFT code, HSE06 single point with band energies (24 atoms, 18 k-points, bands at 5 k-points): 87 s on 16 vCPUs (AMD EPYC).", "Our DFT code, r²SCAN single point with band energies (24 atoms, 75 k-points, bands at 4 k-points): 7 s on 16 vCPUs (AMD EPYC).", "Our DFT code, r²SCAN DFPT Γ-point phonons, permittivity and Born charges with their ground state (24 atoms, 36 k-points, further k-points of its own for the field's response): 3.5 min on 4 vCPUs (Intel Xeon Platinum 8375C).", "pydefect, finite-size charge corrections, 16 runs: 2 to 4 s each on 4 vCPUs, summing to 40 s.", "Its runs, timed or not, include those on the perfect crystal, and the semilocal search for the defect's structures."]}}